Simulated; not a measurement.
{"formula": "Hf2Cu3Ga4", "space_group": "Cmce", "property": "Bader charges", "method": {"name": "r²SCAN, with Bader's analysis of the density", "program": "our DFT code", "known_error": "In our tests on over 100 crystals, our DFT code's and VASP's mean charges of an element differed by 0.01 e in the median, and by about 0.3 e at most, in perchlorates, where our DFT code's match a calculation with all the electrons."}, "notes": ["Sites are numbered by element in the order of the structure's list, and are given only where an element's atoms differ by 0.05 e or more.", "A Bader charge is not an oxidation state: in a salt it's usually smaller, and in an alloy it also counts how the atoms share the space.", "Our own script averages the atoms' charges, and gives any maximum of the density on a bond between two like atoms of a non-metal or metalloid to those atoms.", "Electrons between the atoms, as in an electride, count as an atom's unless the density has a maximum there.", "The values leave out spin–orbit coupling."], "values": {"mean_charges_e": {"Hf": 1.43, "Cu": -0.49, "Ga": -0.35}, "charges_of_unlike_sites_e": {"Ga1": -0.48, "Ga2": -0.22}, "mean_basin_volumes_Å3": {"Hf": 15.2, "Cu": 14.1, "Ga": 15.8}}, "structure": {"cell": {"a": 5.342, "b": 14.244, "c": 7.154}, "sites": [["Hf", "8f", 0, 0.1017, 0.3971], ["Cu", "4a", 0, 0, 0], ["Cu", "8e", 0.25, 0.2639, 0.25], ["Ga", "8e", 0.25, 0.4367, 0.25], ["Ga", "8f", 0, 0.176, 0.0191]], "relaxed_in": "r²SCAN", "starting_structure": "a calculated one from the Alexandria database"}, "ground_state": {"method": "r²SCAN", "program": "our DFT code", "energy_above_hull_meV_per_atom": 11, "magnetic_order": "none"}, "run_times": {"this_property": ["Our DFT code, r²SCAN single point with Bader charges (18 atoms, 320 k-points): 35 s on 16 vCPUs (AMD EPYC)."]}}